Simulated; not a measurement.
{"series": "dissociative adsorption, as the reaction changes (crystal: Ge₀.₈₇₅Sn₀.₁₂₅; face: (001)-2×1; cover of the other sites: H; strain: that of growth on Ge; at the two atoms of one dimer (bare Ge and bare Ge))", "what_changes": "the reaction", "about": "These values are gathered from the members' own records, and the series may have further members that aren't given here. A pair of members is compared in the methods that have both. The methods disagree on it if two put it in opposite orders, each by more than any stated margin, and it's otherwise too close to tell if one is within that margin. Signs are counted likewise. A percentage is null where the mean size is within the margin. Agreement between methods doesn't show that they're right.", "quantities": [{"quantity": "the barrier from the lowest earlier minimum on the surface to the saddle, in eV", "methods_and_checks": ["Plane-wave PAW DFT on slabs in the DFT code, with no zero-point terms. A learned potential proposed the structures, r²SCAN+rVV10 converged them, and any other method is a single point on those. This sort of step missed our check against measurements. Against 3 measured activation energies of hydrides' and HCl's sticking on Si(001) and Ge(001), with zero-point terms added and the lowest of our mechanisms for each, r²SCAN+rVV10 was off by 0.33 eV on average (98% of their mean size), and too low in each. On the same structures the error was 0.26 eV (77%) in HSE06-D3(BJ), 0.21 eV (62%) in rev-vdW-DF2, 0.19 eV (57%) in RPBE. An apparent activation energy of sticking is only a rough measure of the saddle's energy from the gas. RPBE has no dispersion term, so can put a state that dispersion binds, as it does a large adsorbed molecule, far too high. The methods' agreement is therefore also counted without it."], "members": [{"member": "B₂H₆(g) → BH₃* + BH₃(g)", "note": "Only a part of the step has a saddle."}, {"member": "Ge₂H₆(g) → GeH₃* + GeH₃*", "r²SCAN+rVV10": 0.59, "HSE06-D3(BJ)": 0.54, "rev-vdW-DF2": 0.59, "RPBE": 0.74}, {"member": "SiHCl₃(g) → SiHCl₂* + Cl*", "note": "Its own record lists a doubt.", "r²SCAN+rVV10": 0.42, "HSE06-D3(BJ)": 0.43, "rev-vdW-DF2": 0.51, "RPBE": 0.59}, {"member": "SiH₂Cl₂(g) → SiH₂Cl* + Cl*", "r²SCAN+rVV10": 0.47, "HSE06-D3(BJ)": 0.51, "rev-vdW-DF2": 0.56, "RPBE": 0.46}, {"member": "Si₂H₆(g) → SiH₃* + SiH₃*", "r²SCAN+rVV10": 0.38, "HSE06-D3(BJ)": 0.33, "rev-vdW-DF2": 0.43, "RPBE": 0.67}], "agreement": {"margin": 0.03, "all methods but RPBE": {"on_each_member's_sign": {"agree": 4, "disagree": 0}, "on_each_pair's_order": {"agree": 5, "disagree": 0, "too_close_to_tell": 1}}, "all methods": {"on_each_member's_sign": {"agree": 4, "disagree": 0}, "on_each_pair's_order": {"agree": 2, "disagree": 3, "too_close_to_tell": 1}}, "HSE06-D3(BJ) against r²SCAN+rVV10": {"on_each_member's_sign": {"agree": 4, "disagree": 0}, "on_each_pair's_order": {"agree": 5, "disagree": 0, "too_close_to_tell": 1}, "mean_difference": -0.0125, "mean_absolute_difference_as_percent_of_the_mean_size": 8.1, "mean_absolute_difference_in_changes_between_members_as_percent_of_their_mean_size": 48.5}, "rev-vdW-DF2 against r²SCAN+rVV10": {"on_each_member's_sign": {"agree": 4, "disagree": 0}, "on_each_pair's_order": {"agree": 5, "disagree": 0, "too_close_to_tell": 1}, "mean_difference": 0.0575, "mean_absolute_difference_as_percent_of_the_mean_size": 12.4, "mean_absolute_difference_in_changes_between_members_as_percent_of_their_mean_size": 45.6}, "RPBE against r²SCAN+rVV10": {"on_each_member's_sign": {"agree": 4, "disagree": 0}, "on_each_pair's_order": {"agree": 3, "disagree": 3}, "mean_difference": 0.15, "mean_absolute_difference_as_percent_of_the_mean_size": 33.3, "mean_absolute_difference_in_changes_between_members_as_percent_of_their_mean_size": 135.3}}}, {"quantity": "the largest rise on the whole way from the reactants to the products, any desorption included, in eV", "methods_and_checks": ["Plane-wave PAW DFT on slabs in the DFT code, with no zero-point terms. A learned potential proposed the structures, r²SCAN+rVV10 converged them, and any other method is a single point on those. This sort of step missed our check against measurements. Against 3 measured activation energies of hydrides' and HCl's sticking on Si(001) and Ge(001), with zero-point terms added and the lowest of our mechanisms for each, r²SCAN+rVV10 was off by 0.33 eV on average (98% of their mean size), and too low in each. On the same structures the error was 0.26 eV (77%) in HSE06-D3(BJ), 0.21 eV (62%) in rev-vdW-DF2, 0.19 eV (57%) in RPBE. An apparent activation energy of sticking is only a rough measure of the saddle's energy from the gas. RPBE has no dispersion term, so can put a state that dispersion binds, as it does a large adsorbed molecule, far too high. The methods' agreement is therefore also counted without it."], "members": [{"member": "B₂H₆(g) → BH₃* + BH₃(g)", "note": "Its own record says why its value may be off, so it's left out here."}, {"member": "Ge₂H₆(g) → GeH₃* + GeH₃*", "r²SCAN+rVV10": 0.59, "HSE06-D3(BJ)": 0.54, "rev-vdW-DF2": 0.59, "RPBE": 1.01}, {"member": "SiHCl₃(g) → SiHCl₂* + Cl*", "note": "Its own record lists a doubt.", "r²SCAN+rVV10": 0.42, "HSE06-D3(BJ)": 0.43, "rev-vdW-DF2": 0.51, "RPBE": 0.77}, {"member": "SiH₂Cl₂(g) → SiH₂Cl* + Cl*", "r²SCAN+rVV10": 0.47, "HSE06-D3(BJ)": 0.51, "rev-vdW-DF2": 0.56, "RPBE": 0.71}, {"member": "Si₂H₆(g) → SiH₃* + SiH₃*", "r²SCAN+rVV10": 0.38, "HSE06-D3(BJ)": 0.33, "rev-vdW-DF2": 0.43, "RPBE": 0.89}], "agreement": {"margin": 0.03, "all methods but RPBE": {"on_each_member's_sign": {"agree": 4, "disagree": 0}, "on_each_pair's_order": {"agree": 5, "disagree": 0, "too_close_to_tell": 1}}, "all methods": {"on_each_member's_sign": {"agree": 4, "disagree": 0}, "on_each_pair's_order": {"agree": 2, "disagree": 3, "too_close_to_tell": 1}}, "HSE06-D3(BJ) against r²SCAN+rVV10": {"on_each_member's_sign": {"agree": 4, "disagree": 0}, "on_each_pair's_order": {"agree": 5, "disagree": 0, "too_close_to_tell": 1}, "mean_difference": -0.0125, "mean_absolute_difference_as_percent_of_the_mean_size": 8.1, "mean_absolute_difference_in_changes_between_members_as_percent_of_their_mean_size": 48.5}, "rev-vdW-DF2 against r²SCAN+rVV10": {"on_each_member's_sign": {"agree": 4, "disagree": 0}, "on_each_pair's_order": {"agree": 5, "disagree": 0, "too_close_to_tell": 1}, "mean_difference": 0.0575, "mean_absolute_difference_as_percent_of_the_mean_size": 12.4, "mean_absolute_difference_in_changes_between_members_as_percent_of_their_mean_size": 45.6}, "RPBE against r²SCAN+rVV10": {"on_each_member's_sign": {"agree": 4, "disagree": 0}, "on_each_pair's_order": {"agree": 3, "disagree": 3}, "mean_difference": 0.38, "mean_absolute_difference_as_percent_of_the_mean_size": 81.7, "mean_absolute_difference_in_changes_between_members_as_percent_of_their_mean_size": 129.4}}}, {"quantity": "the saddle's energy from the gas, in eV", "methods_and_checks": ["Plane-wave PAW DFT on slabs in the DFT code, with no zero-point terms. A learned potential proposed the structures, r²SCAN+rVV10 converged them, and any other method is a single point on those. This sort of step missed our check against measurements. Against 3 measured activation energies of hydrides' and HCl's sticking on Si(001) and Ge(001), with zero-point terms added and the lowest of our mechanisms for each, r²SCAN+rVV10 was off by 0.33 eV on average (98% of their mean size), and too low in each. On the same structures the error was 0.26 eV (77%) in HSE06-D3(BJ), 0.21 eV (62%) in rev-vdW-DF2, 0.19 eV (57%) in RPBE. An apparent activation energy of sticking is only a rough measure of the saddle's energy from the gas. RPBE has no dispersion term, so can put a state that dispersion binds, as it does a large adsorbed molecule, far too high. The methods' agreement is therefore also counted without it."], "members": [{"member": "B₂H₆(g) → BH₃* + BH₃(g)", "note": "Only a part of the step has a saddle."}, {"member": "Ge₂H₆(g) → GeH₃* + GeH₃*", "r²SCAN+rVV10": 0.04, "HSE06-D3(BJ)": -0.2, "rev-vdW-DF2": 0.13, "RPBE": 1.01}, {"member": "SiHCl₃(g) → SiHCl₂* + Cl*", "note": "Its own record lists a doubt.", "r²SCAN+rVV10": 0.03, "HSE06-D3(BJ)": -0.11, "rev-vdW-DF2": 0.16, "RPBE": 0.77}, {"member": "SiH₂Cl₂(g) → SiH₂Cl* + Cl*", "r²SCAN+rVV10": 0.02, "HSE06-D3(BJ)": -0.1, "rev-vdW-DF2": 0.15, "RPBE": 0.71}, {"member": "Si₂H₆(g) → SiH₃* + SiH₃*", "r²SCAN+rVV10": -0.05, "HSE06-D3(BJ)": -0.28, "rev-vdW-DF2": 0.05, "RPBE": 0.89}], "agreement": {"margin": 0.03, "all methods but RPBE": {"on_each_member's_sign": {"agree": 0, "disagree": 4}, "on_each_pair's_order": {"agree": 3, "disagree": 0, "too_close_to_tell": 3}}, "all methods": {"on_each_member's_sign": {"agree": 0, "disagree": 4}, "on_each_pair's_order": {"agree": 1, "disagree": 4, "too_close_to_tell": 1}}, "HSE06-D3(BJ) against r²SCAN+rVV10": {"on_each_member's_sign": {"agree": 1, "disagree": 1, "too_close_to_tell": 2}, "on_each_pair's_order": {"agree": 3, "disagree": 0, "too_close_to_tell": 3}, "mean_difference": -0.183, "mean_absolute_difference_as_percent_of_the_mean_size": 521.4, "mean_absolute_difference_in_changes_between_members_as_percent_of_their_mean_size": 160.7}, "rev-vdW-DF2 against r²SCAN+rVV10": {"on_each_member's_sign": {"agree": 1, "disagree": 1, "too_close_to_tell": 2}, "on_each_pair's_order": {"agree": 3, "disagree": 0, "too_close_to_tell": 3}, "mean_difference": 0.113, "mean_absolute_difference_as_percent_of_the_mean_size": 321.4, "mean_absolute_difference_in_changes_between_members_as_percent_of_their_mean_size": 53.6}, "RPBE against r²SCAN+rVV10": {"on_each_member's_sign": {"agree": 1, "disagree": 1, "too_close_to_tell": 2}, "on_each_pair's_order": {"agree": 1, "disagree": 2, "too_close_to_tell": 3}, "mean_difference": 0.835, "mean_absolute_difference_as_percent_of_the_mean_size": 2385.7, "mean_absolute_difference_in_changes_between_members_as_percent_of_their_mean_size": 371.4}}}, {"quantity": "the adsorption energy, in eV", "methods_and_checks": ["Plane-wave PAW DFT on slabs in the DFT code, with no zero-point terms. A learned potential proposed the structures, r²SCAN+rVV10 converged them, and any other method is a single point on those. This sort of step missed our check against measurements. Against 3 measured activation energies of hydrides' and HCl's sticking on Si(001) and Ge(001), with zero-point terms added and the lowest of our mechanisms for each, r²SCAN+rVV10 was off by 0.33 eV on average (98% of their mean size), and too low in each. On the same structures the error was 0.26 eV (77%) in HSE06-D3(BJ), 0.21 eV (62%) in rev-vdW-DF2, 0.19 eV (57%) in RPBE. An apparent activation energy of sticking is only a rough measure of the saddle's energy from the gas. RPBE has no dispersion term, so can put a state that dispersion binds, as it does a large adsorbed molecule, far too high. The methods' agreement is therefore also counted without it."], "members": [{"member": "B₂H₆(g) → BH₃* + BH₃(g)", "note": "Its own record lists a doubt. ", "r²SCAN+rVV10": -0.28, "HSE06-D3(BJ)": -0.39, "rev-vdW-DF2": -0.27, "RPBE": 0.2}, {"member": "Ge₂H₆(g) → GeH₃* + GeH₃*", "r²SCAN+rVV10": -0.54, "HSE06-D3(BJ)": -0.74, "rev-vdW-DF2": -0.47, "RPBE": 0.27}, {"member": "SiHCl₃(g) → SiHCl₂* + Cl*", "note": "Its own record lists a doubt.", "r²SCAN+rVV10": -0.39, "HSE06-D3(BJ)": -0.54, "rev-vdW-DF2": -0.35, "RPBE": 0.17}, {"member": "SiH₂Cl₂(g) → SiH₂Cl* + Cl*", "r²SCAN+rVV10": -0.44, "HSE06-D3(BJ)": -0.61, "rev-vdW-DF2": -0.41, "RPBE": 0.25}, {"member": "Si₂H₆(g) → SiH₃* + SiH₃*", "r²SCAN+rVV10": -0.43, "HSE06-D3(BJ)": -0.61, "rev-vdW-DF2": -0.39, "RPBE": 0.22}], "agreement": {"margin": 0.03, "all methods but RPBE": {"on_each_member's_sign": {"agree": 5, "disagree": 0}, "on_each_pair's_order": {"agree": 9, "disagree": 0, "too_close_to_tell": 1}}, "all methods": {"on_each_member's_sign": {"agree": 0, "disagree": 5}, "on_each_pair's_order": {"agree": 0, "disagree": 6, "too_close_to_tell": 4}}, "HSE06-D3(BJ) against r²SCAN+rVV10": {"on_each_member's_sign": {"agree": 5, "disagree": 0}, "on_each_pair's_order": {"agree": 9, "disagree": 0, "too_close_to_tell": 1}, "mean_difference": -0.162, "mean_absolute_difference_as_percent_of_the_mean_size": 38.9, "mean_absolute_difference_in_changes_between_members_as_percent_of_their_mean_size": 36.8}, "rev-vdW-DF2 against r²SCAN+rVV10": {"on_each_member's_sign": {"agree": 5, "disagree": 0}, "on_each_pair's_order": {"agree": 9, "disagree": 0, "too_close_to_tell": 1}, "mean_difference": 0.038, "mean_absolute_difference_as_percent_of_the_mean_size": 9.1, "mean_absolute_difference_in_changes_between_members_as_percent_of_their_mean_size": 22.8}, "RPBE against r²SCAN+rVV10": {"on_each_member's_sign": {"agree": 0, "disagree": 5}, "on_each_pair's_order": {"agree": 0, "disagree": 6, "too_close_to_tell": 4}, "mean_difference": 0.638, "mean_absolute_difference_as_percent_of_the_mean_size": 153.4, "mean_absolute_difference_in_changes_between_members_as_percent_of_their_mean_size": 138.6}}}, {"quantity": "the reaction energy, in eV", "methods_and_checks": ["Plane-wave PAW DFT on slabs in the DFT code, with no zero-point terms. A learned potential proposed the structures, r²SCAN+rVV10 converged them, and any other method is a single point on those. This sort of step missed our check against measurements. Against 3 measured activation energies of hydrides' and HCl's sticking on Si(001) and Ge(001), with zero-point terms added and the lowest of our mechanisms for each, r²SCAN+rVV10 was off by 0.33 eV on average (98% of their mean size), and too low in each. On the same structures the error was 0.26 eV (77%) in HSE06-D3(BJ), 0.21 eV (62%) in rev-vdW-DF2, 0.19 eV (57%) in RPBE. An apparent activation energy of sticking is only a rough measure of the saddle's energy from the gas. RPBE has no dispersion term, so can put a state that dispersion binds, as it does a large adsorbed molecule, far too high. The methods' agreement is therefore also counted without it."], "members": [{"member": "B₂H₆(g) → BH₃* + BH₃(g)", "note": "Its own record lists a doubt. ", "r²SCAN+rVV10": 0.66, "HSE06-D3(BJ)": 0.69, "rev-vdW-DF2": 0.88, "RPBE": 1.09}, {"member": "Ge₂H₆(g) → GeH₃* + GeH₃*", "r²SCAN+rVV10": -2.01, "HSE06-D3(BJ)": -2.23, "rev-vdW-DF2": -1.62, "RPBE": -1.05}, {"member": "SiHCl₃(g) → SiHCl₂* + Cl*", "note": "Its own record lists a doubt.", "r²SCAN+rVV10": -1.6, "HSE06-D3(BJ)": -1.84, "rev-vdW-DF2": -1.26, "RPBE": -0.61}, {"member": "SiH₂Cl₂(g) → SiH₂Cl* + Cl*", "r²SCAN+rVV10": -1.56, "HSE06-D3(BJ)": -1.75, "rev-vdW-DF2": -1.21, "RPBE": -0.62}, {"member": "Si₂H₆(g) → SiH₃* + SiH₃*", "r²SCAN+rVV10": -2.01, "HSE06-D3(BJ)": -2.21, "rev-vdW-DF2": -1.62, "RPBE": -1.05}], "agreement": {"margin": 0.03, "all methods but RPBE": {"on_each_member's_sign": {"agree": 5, "disagree": 0}, "on_each_pair's_order": {"agree": 9, "disagree": 0, "too_close_to_tell": 1}}, "all methods": {"on_each_member's_sign": {"agree": 5, "disagree": 0}, "on_each_pair's_order": {"agree": 8, "disagree": 0, "too_close_to_tell": 2}}, "HSE06-D3(BJ) against r²SCAN+rVV10": {"on_each_member's_sign": {"agree": 5, "disagree": 0}, "on_each_pair's_order": {"agree": 9, "disagree": 0, "too_close_to_tell": 1}, "mean_difference": -0.164, "mean_absolute_difference_as_percent_of_the_mean_size": 11.2, "mean_absolute_difference_in_changes_between_members_as_percent_of_their_mean_size": 9.8}, "rev-vdW-DF2 against r²SCAN+rVV10": {"on_each_member's_sign": {"agree": 5, "disagree": 0}, "on_each_pair's_order": {"agree": 9, "disagree": 0, "too_close_to_tell": 1}, "mean_difference": 0.338, "mean_absolute_difference_as_percent_of_the_mean_size": 21.6, "mean_absolute_difference_in_changes_between_members_as_percent_of_their_mean_size": 6.7}, "RPBE against r²SCAN+rVV10": {"on_each_member's_sign": {"agree": 5, "disagree": 0}, "on_each_pair's_order": {"agree": 8, "disagree": 0, "too_close_to_tell": 2}, "mean_difference": 0.856, "mean_absolute_difference_as_percent_of_the_mean_size": 54.6, "mean_absolute_difference_in_changes_between_members_as_percent_of_their_mean_size": 19.7}}}]}